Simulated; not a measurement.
{"step": "Ir(acac)* + H* → Ir* + Hacac*", "abbreviations": {"Hacac": "acetylacetone (enol), C5H8O2", "acac": "acetylacetonate, C5H7O2"}, "face": "Ir(100)", "about": "Part of a network of reactions for the thermal atomic layer deposition of Ir on itself. The slab was cut from the crystal at rev-vdW-DF2's lattice (a = 3.859 Å), and is 7.7 Å thick, with its lowest 60% of atoms held. In rev-vdW-DF2 its surface energy is 22% above that of the lowest face that was tried, (111). In rev-vdW-DF2's tests of this slab with Cl, CO and an adatom, a finer k-mesh than the energies' moved an energy of adsorption by up to 0.009 eV (0.5%), a wider cell (where the site was the same) by 0.02 eV (0.9%), and more held layers by 0.06 eV (3.3%), where the percentages are of those energies' mean size. This face is as it was cut. A real clean Ir(100) takes on a denser, nearly hexagonal top layer, which many adsorbates undo, and which wasn't calculated.", "method": "Plane-wave PAW DFT in our DFT code. rev-vdW-DF2 made the structures and vibrations, from starts that learned potentials proposed, and r²SCAN+rVV10, optB88-vdW and RPBE are single points on those structures. optB88-vdW is close kin to rev-vdW-DF2, so their agreement shows little, and RPBE has no dispersion, so it binds large fragments too weakly. A star marks what is adsorbed. Each fragment is alone in its cell on a clean face, where a film that grows is crowded and rough. Energies are electronic, with no zero-point energy unless they say so. The slab is Ir80, with its lowest 48 atoms held, in a cell of 1.19 nm² by 25 Å, with a dipole correction. Its k-mesh is 2×2 shifted for structures and 3×3 shifted for energies, which are extrapolated from a Gaussian smearing of 0.2 eV. Each energy had a search for lower electronic states. rev-vdW-DF2's also tested for a magnet, and the other methods have spin only where it found one. Wavenumbers are with the slab held still, so by the reduced mass the stretch of a bond to one of its atoms is too low, by up to about half where that atom is much the lighter. Reactants and products are each at their lowest found, and apart, from runs that aren't among those timed here. Atoms count as bonded within 1.22 times the sum of their covalent radii plus 0.1 Å, and hollows of different stacking aren't told apart.", "search": "The learned potential PET-MAD began 32 scans, and refined the lowest, which it also tried at 24 other places. Another learned potential climbed from 32 copies of the lowest tops. DFT tried 2 of the lowest paths, and a lower one may exist. Moves between sites and conformers are taken to be faster than the step. One calculator jumped between all these structures, which is the likely cause of any warning on its trajectory's energy.", "known_errors": ["Against 15 barriers of small molecules on Ru, Rh, Ir and NiAl, derived from measurements (three are those of functionals that match molecular beams, one of them RPBE), the mean absolute error was 0.41 eV (46% of the mean size) in rev-vdW-DF2, 0.50 (55%) in r²SCAN+rVV10, 0.35 (39%) in optB88-vdW and 0.16 (18%) in RPBE. On average rev-vdW-DF2 put the 7 from the gas 0.56 eV (77%) too low, the 5 splittings on the surface 0.29 eV (31%) too low and the 3 recombinations 0.28 eV (22%) too high. In rev-vdW-DF2, 29 differences between them of over 0.2 eV (0.87 on average) were 58% off, and 86% had the right sign. So rev-vdW-DF2 missed our pass mark (0.2 eV and 25%, with differences under 50% off and 85% right in sign). RPBE met it. Trends between faces are barely tested. No measured case had a halogen, a precursor or a large ligand, or was on Mo or a silicide.", "In all 26 whole reactions that were checked against tabulated enthalpies (of metal halides, carbonyls and RuO₄), all four methods put the way from the gaseous precursor to the film too far uphill, by a mean 1.6 to 1.9 eV a molecule (47% to 57% of the mean size). Their spread doesn't show this error, and how it's shared among the steps is unknown.", "A random 162 steps were searched again on PET-MAD alone, about three times as hard and from another seed. In rev-vdW-DF2 its top was over 0.1 eV lower (about 14% of a typical barrier) in 24, and that much higher in 11. Only 10 of the lower ones were converged saddles that lead to the products, and those were at most 0.5 eV lower.", "As a test of the program alone, VASP made r²SCAN+rVV10 single points on the same structures for 1099 steps of smaller fragments without spin. Its barriers differed from our DFT code's by a mean 0.004 eV (0.6% of their mean size), and by at most 0.03."], "outcome": "The top is a saddle that was converged on DFT's forces, with a negative curvature along its mode. DFT relaxations from its two sides gave the structures before and after it. Those could stop at 0.05 eV/Å, so either may be a shelf and no true minimum. It's the highest point of a path of several stages, not all of which DFT followed.", "top_above_the_reactants_eV": {"rev-vdW-DF2": 1.49, "r²SCAN+rVV10": 1.7, "optB88-vdW": 1.35, "RPBE": 1.1, "range": "0.60 eV, 43% of their mean size (0.35 eV without RPBE)"}, "reaction_energy_eV": {"rev-vdW-DF2": 0.21, "r²SCAN+rVV10": 0.32, "optB88-vdW": 0.2, "RPBE": 0.17, "range": "0.15 eV, 67% of their mean size (0.12 eV without RPBE)", "signs": "agree"}, "rates": {"about": "By transition-state theory, at kT/h over the highest in free energy of the top and the two sides, with no tunnelling, diffusion or count of equivalent paths. Where two fragments meet, a constant is per site, and is to be multiplied by both coverages. The adsorbate's atoms vibrate harmonically on a rigid slab, with imaginary modes and those under 50 cm⁻¹ raised to that, which understates the entropy of what is loosely bound.", "°C": [200, 300, 400], "forward": {"rev-vdW-DF2_zero_point_change_to_the_top_eV": 0.14, "rev-vdW-DF2_prefactor_over_the_top_at_300_°C_per_s": "7.5e+13", "log10_rate_constant_per_s": {"rev-vdW-DF2": [-3.4, -0.4, 1.7], "r²SCAN+rVV10": [-5.7, -2.3, 0.1], "optB88-vdW": [-2.0, 0.8, 2.8], "RPBE": [0.6, 3.0, 4.6], "range": [6.3, 5.3, 4.5], "range_without_RPBE": [3.7, 3.1, 2.7]}}, "backward": {"rev-vdW-DF2_zero_point_change_to_the_top_eV": 0.0, "rev-vdW-DF2_prefactor_over_the_top_at_300_°C_per_s": "1.4e+14", "log10_rate_constant_per_s": {"rev-vdW-DF2": [0.5, 3.0, 4.7], "r²SCAN+rVV10": [-0.6, 2.1, 3.9], "optB88-vdW": [1.8, 4.0, 5.6], "RPBE": [4.1, 5.9, 7.2], "range": [4.7, 3.8, 3.3], "range_without_RPBE": [2.4, 1.9, 1.7]}}}, "in_rev-vdW-DF2": {"apart": {"Ir(acac)*": "Ir to 4 Ir; C to 1 Ir (×3); O to 1 Ir", "H*": "H to 2 Ir", "Ir*": "Ir to 4 Ir", "Hacac*": "C to 1 Ir (×2); O to 1 Ir (×2); C to 2 Ir"}, "along_the_path": {"before": {"eV_against_the_top_on_the_structures_mesh": -1.02, "parting_Ir1–O7_Å": 2.0, "forming_O15–H16_Å": 1.02, "bonded": "Ir to 4 Ir; C to 1 Ir (×2)"}, "top": {"eV_against_the_top_on_the_structures_mesh": 0.0, "parting_Ir1–O7_Å": 3.39, "forming_O15–H16_Å": 1.0, "bonded": "Ir to 4 Ir; C to 1 Ir (×2)"}, "after": {"eV_against_the_top_on_the_structures_mesh": -0.99, "parting_Ir1–O7_Å": 4.7, "forming_O15–H16_Å": 1.05, "bonded": "Ir to 4 Ir; C to 1 Ir (×3); O to 1 Ir (×2)"}}, "at_the_top": {"bonds_to_the_slab_Å": {"Ir1–Ir(s)": [2.51, 2.54, 2.55, 2.57], "C8–Ir(s)": [2.27], "C10–Ir(s)": [2.26]}, "own_bonds_Å": {"C2–C6": 1.51, "C6–O7": 1.25, "C6–C8": 1.48, "C8–C10": 1.47, "C10–C11": 1.5, "C10–O15": 1.35}, "bader_charge_e": -0.15, "bader_charges_e": {"Ir1": -0.08, "C2": -0.01, "C6": 0.9, "O7": -1.12, "C8": -0.16, "C10": 0.54, "C11": 0.03, "O15": -1.09}, "work_function_eV": {"clean": 5.81, "with_it": 4.93}, "d_band_centre_of_the_bonded_atoms_when_clean_eV": -2.02, "largest_move_of_a_slab_atom_Å": 0.2, "wavenumbers_cm-1": "36i 29 69 89 93 98 110 137 151 153 199 224 257 282 362 395 466 484 578 619 746 808 870 925 960 974 987 995 1119 1152 1247 1320 1335 1343 1383 1395 1405 1415 1457 1574 2878 2924 2949 2988 2993 3014 3043 3067", "structure_Å": "Ir1 0.00 0.00 1.68; C2 -3.16 4.46 3.36; H3 -3.91 5.05 2.81; H4 -2.19 4.97 3.35; H5 -3.49 4.36 4.41; C6 -3.01 3.07 2.80; O7 -1.96 2.43 2.99; C8 -4.20 2.44 2.19; H9 -5.13 3.02 2.29; C10 -4.39 1.00 2.41; C11 -5.71 0.48 2.89; H12 -6.56 1.04 2.44; H13 -5.83 -0.59 2.65; H14 -5.75 0.59 3.99; O15 -3.37 0.27 2.93; H16 -2.55 0.85 2.90; Ir(s) -1.40 1.40 0.05; Ir(s) -1.43 -1.36 0.06; Ir(s) 1.34 1.43 0.05; Ir(s) 1.35 -1.37 0.07; Ir(s) -4.17 1.35 0.19"}}, "run_times": ["a search for a fragment's poses with the learned potential PET-MAD (95 atoms): 1,424 s on 16 vCPUs (Intel Xeon).", "a search for a step's saddles with the learned potential PET-MAD (96 atoms): 2,918 s on 16 vCPUs (AMD EPYC).", "rev-vdW-DF2 search for a saddle and its ends in our DFT code, with the learned potential PET-MAD choosing the steps, 2 runs (96 atoms): 1,352 to 1,414 s each on 16 vCPUs (AMD EPYC, Intel Xeon).", "rev-vdW-DF2 relaxation of a slab in our DFT code (80 atoms): 58 s on 16 vCPUs (Intel Xeon).", "rev-vdW-DF2 single point on a slab in our DFT code, with a search for lower electronic states, 3 runs (80 to 96 atoms): 29 to 1,101 s each on 16 vCPUs (AMD EPYC, Intel Xeon).", "r²SCAN+rVV10 single point on a slab in our DFT code, with a search for lower electronic states, 2 runs (80 to 96 atoms): 193 to 446 s each on 16 vCPUs (AMD EPYC, Intel Xeon).", "optB88-vdW single point on a slab in our DFT code, with a search for lower electronic states, 2 runs (80 to 96 atoms): 49 to 151 s each on 16 vCPUs (AMD EPYC, Intel Xeon).", "RPBE single point on a slab in our DFT code, with a search for lower electronic states, 2 runs (80 to 96 atoms): 56 to 205 s each on 16 vCPUs (AMD EPYC, Intel Xeon).", "searches for saddles and their ends with a learned potential, and not DFT (96 atoms): 25 s on one shared H100.", "rev-vdW-DF2 force constants of an adsorbate by finite differences in our DFT code, 3 runs (96 atoms): 998 to 2,083 s each on 16 vCPUs (Intel Xeon)."]}